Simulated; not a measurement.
{"formula": "Bi2O3", "space_group": "P1", "property": "spin–orbit splittings at the band edges", "method": {"name": "r²SCAN with spin–orbit coupling", "program": "dft", "known_error": "In our tests on 11 semiconductors with no atom heavier than tellurium, r²SCAN's split-off energies were typically 5% under the measured ones (in Carrier and Wei, arXiv:cond-mat/0403409), while its gaps are usually too narrow, and its spin splittings have had only one test against measurement (Sakano et al., arXiv:1205.3005)."}, "notes": ["The bands, and so the gap, were made self-consistent with spin–orbit coupling, with no atom moved.", "Coordinates of k are in the reciprocal axes of the conventional cell.", "The remaining notes are on the crystal's structure and ground state.", "With spin–orbit coupling a gap in r²SCAN is usually too narrow, so it needn't be nearer the real one than the gap without."], "values": {"r²SCAN_gap_without_the_coupling_eV": 2.1, "r²SCAN_gap_with_the_coupling_eV": 1.79, "valence_top_at": "near k = (0.5, 0.04, −0.04)", "conduction_bottom_at": "near k = (0.37, −0.1, 0.13)", "valence_spin_splitting_meV": 16, "valence_spin_splitting_coefficient_α_eV_Å": 0.21, "conduction_spin_splitting_meV": 220}, "measured": ["Measured on Bi2O3 (cubic): band gap 2.9 eV (300 K, approximate).", "Measured on Bi2O3 (P21/c): band gap 2.8 eV (approximate).", "Measured on Bi2O3 (phase not stated): band gap 2.8 eV (300 K, direct)."], "structure": {"cell": {"a": 7.165, "b": 7.525, "c": 7.551, "alpha": 65.29, "beta": 89.68, "gamma": 71.59}, "sites": [["Bi", "1a", 0, 0, 0], ["Bi", "1a", -0.0019, 0.0253, 0.4974], ["Bi", "1a", 0.0115, 0.4973, 0.0149], ["Bi", "1a", 0.4852, 0.071, 0.212], ["Bi", "1a", 0.4893, 0.5371, 0.2527], ["Bi", "1a", 0.508, 0.9629, 0.7913], ["Bi", "1a", 0.5071, 0.5053, 0.7487], ["Bi", "1a", 0.9965, 0.5371, 0.5259], ["O", "1a", 0.0101, 0.8626, 0.3144], ["O", "1a", 0.1405, 0.1905, 0.2673], ["O", "1a", 0.315, 0.8305, 0.6729], ["O", "1a", 0.3257, 0.4241, 0.593], ["O", "1a", 0.3335, 0.9748, 0.0143], ["O", "1a", 0.3386, 0.3949, 0.0014], ["O", "1a", 0.6512, 0.6066, 0.4304], ["O", "1a", 0.6522, 0.6433, 0.0012], ["O", "1a", 0.6726, 0.0823, 0.9727], ["O", "1a", 0.6757, 0.227, 0.3258], ["O", "1a", 0.9298, 0.7175, 0.6805], ["O", "1a", 0.9528, 0.3237, 0.8712]], "relaxed_in": "r²SCAN", "starting_structure": "a calculated one from the Alexandria database"}, "ground_state": {"method": "r²SCAN", "program": "dft", "energy_above_hull_meV_per_atom": 51, "magnetic_order": "none"}, "notes_on_the_results": {"notes": ["Without the coupling, neither edge is a threefold level that lies clear of the other bands, so no split-off energy is given.", "Spins at the valence edge: the band's two branches lie 16 meV apart. The edge lies 0.067 Å⁻¹ from the zone-boundary point k = (0.5, 0, 0), where time reversal makes them meet, and 5.8 meV higher than the band there. Near that point they part by 2αk, with a linear coefficient α of 0.21 eV Å roughly along [3 −2 2] and 0.06 across it. The edge's offset is partly in a direction with less splitting, and parts the levels only as 0.046 Å⁻¹ would at the largest α. The spins mix Rashba's pattern with a radial one. Their component along any one axis makes up at most 89% of their squared length, with each direction of k weighted by its splitting squared. Rashba's pattern makes up 30% of the spins' squared length, with the same weights.", "Spins at the conduction edge: the band's two branches lie 221 meV apart. The edge lies 0.189 Å⁻¹ from the zone-boundary point k = (0.5, 0, 0), where time reversal makes them meet, and 162 meV lower than the band there. The mean of the two branches is lower at the edge too, and without the coupling the edge already lies 0.17 Å⁻¹ from that point. So it has been moved by something besides the splitting, and no linear coefficient describes it. Close to that point the band's branches part by 2αk, with α of 0.97 eV Å along [0 1 −1], 0.35 roughly along [1 3 3], and next to nothing at right angles to both, which doesn't count as the edge's.", "The remaining notes are on the crystal's structure and ground state.", "The crystal lies 51 meV per atom above another structure of this formula, a measured one (COD 1526458) in space group P2_1/c.", "Without spin–orbit coupling, a wide gap in r²SCAN of an oxide of Bi is typically within about 10% of the measured edge of absorption."]}, "run_times": {"this_property": ["r²SCAN+SOC single point with band energies (20 atoms, 36 k-points, with a search for the band edges over many further k-points): 4.3 min on 16 vCPUs (Intel Xeon)."]}}